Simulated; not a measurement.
{"formula": "La2WO6", "space_group": "Pmn2_1", "property": "point defect", "of": {"defect": "Mg on La's site", "site": ["La", "2a", 0, 0.0371, 0]}, "method": {"name": "r²SCAN supercell at one k-point, searched from several starting structures in PBEsol, corrected for its size, and set against HSE06's band edges", "program": "VASP 6.6.1, with our DFT code for the band edges and the permittivity, and pydefect 0.10.1 for the correction", "known_error": "Twenty-four acceptors' levels were 0.26 eV from measured ones on average, and mostly too deep; formation energies were 0.5 eV off for Schottky and Frenkel pairs, nearly all in halides, and a like calculation of neutral oxygen vacancies was 0.8 eV off."}, "notes": ["The band edges are HSE06's, by our DFT code, 4.3 eV apart. Aligned by the mean electrostatic potential, HSE06's valence-band top lies 0.70 eV below r²SCAN's, and its conduction-band bottom 0.43 eV above r²SCAN's, whose gap is 3.21 eV with the supercell's settings. These values leave out spin–orbit coupling, which narrows the ground state's gap by 0.04 eV. Unless it is said below, a deep level stays put while those edges move, so its depth changes by that edge's shift.", "The remaining notes are on the crystal's structure and ground state.", "A real form can lie above another if it is made at high pressure or temperature. DFT can also misrank two forms, as r²SCAN puts rutile above anatase, and hcp Co above bcc.", "In a wide-gap oxide of Ti, V, Nb, Ta, Mo or W, the gap in r²SCAN is typically 0 to 15% below the measured edge of absorption, by our tests."], "caution": "Some of these results are doubtful; see the notes after them.", "structure": {"cell": {"a": 16.578, "b": 8.89, "c": 5.529}, "sites": [["La", "2a", 0, 0.0371, 0], ["La", "2a", 0, 0.7106, 0.4158], ["La", "4b", 0.1598, 0.0059, 0.5065], ["La", "4b", 0.1811, 0.3411, 0.0371], ["W", "2a", 0, 0.2492, 0.5205], ["W", "4b", 0.1682, 0.7299, 0.989], ["O", "2a", 0, 0.0077, 0.5414], ["O", "2a", 0, 0.4482, 0.5373], ["O", "4b", 0.0794, 0.2117, 0.2743], ["O", "4b", 0.0837, 0.2139, 0.7565], ["O", "4b", 0.0957, 0.874, 0.17], ["O", "4b", 0.0996, 0.7709, 0.7283], ["O", "4b", 0.1108, 0.5828, 0.1494], ["O", "4b", 0.2296, 0.572, 0.8593], ["O", "4b", 0.2416, 0.798, 0.231], ["O", "4b", 0.2449, 0.8608, 0.7701]], "relaxed_in": "r²SCAN", "starting_structure": "a measured one from the Crystallography Open Database"}, "values": {"stable_charges": null, "transition_levels": null, "formation_energy_with_fermi_level_at_valence_band_top_eV": null, "formation_energy_with_fermi_level_in_mid_gap_eV": null}, "ground_state": {"method": "r²SCAN", "program": "our DFT code", "energy_above_hull_meV_per_atom": 7, "magnetic_order": "none"}, "notes_on_the_results": {"notes": ["Charges from +3 to −1 were calculated, in a supercell of 108 atoms whose images lie 10.5 Å apart. There, at one mean-value k-point, away from Γ, VASP relaxed 16 defect structures with PBEsol, and then, with r²SCAN, the best at each charge that the defect held. A relaxation stops, often at its first step in the second functional, once it is predicted to gain under 4 meV more in the first or 8 meV in the second, and that gain is counted. One that runs out of steps may have up to 50 meV left. The size correction (after Kumagai and Oba) uses a static permittivity of 18 to 25 by axis. Of three sites it is on the one that is lowest at a charge of −1, by 0.14 and 0.60 eV in PBEsol. Its other charges were started only there, and on another site its levels may differ. Of the four sites that La has, only three were calculated.", "The defect's levels aren't settled, since at a charge of +2 a run didn't finish or didn't settle.", "The study goes on without counting those runs of the defect, so none of the numbers below is settled. That leaves no calculated state at a charge of +2, though one there may be stable. It may lie far lower, so any formation energy below may be far too high, and any charge beyond those that were calculated is a guess. As the Fermi level rises through the gap, the defect's charge goes from +1 to −1. (+1/−1) lies 1.39 eV above the valence-band top and 2.94 eV below the conduction-band bottom. It takes more than one electron at once (negative U), and there the charge 0 lies 0.34 eV higher. A missing state could only deepen the acceptor level.", "At a charge of −1, it has 6 O at 2.15 to 2.25 Å, where La had 7 O at 2.35 to 2.55 Å (of which 1 O is now 3.20 Å away), and lies 0.4 Å off the site. At a charge of +1, it has 5 O at 2.05 to 2.18 Å, where La had 7 O at 2.35 to 2.55 Å (of which 2 O are now 2.79 to 3.01 Å away), and lies 0.4 Å off the site, and one O atom has moved 1.0 Å off its site.", "Formation energy, not settled: 0.62 eV with the Fermi level in mid-gap (0.00 eV at the valence-band top and −1.55 eV at the conduction-band bottom), under the conditions of growth that favour the defect most, with chemical potentials, counted from the elements at 0 K, of −4.85 eV for Mg and −8.02 eV for La, in equilibrium with O₂ gas at 1000 K and 1 bar, solid La₂W₂O₉ (structure by analogy) and solid MgO from the Materials Project. Where the energy is below zero, the defect would form until it had moved the Fermi level.", "At a charge of 0 the defect can capture an electron from the conduction-band bottom, which frees 3.28 eV. Its luminescence isn't settled, since its levels aren't, so these numbers are only for information. The atoms then move, by 2.8 amu^½ Å in mass-weighted distance, and give 0.97 eV to phonons, so the emission peaks at 2.31 eV. Of that relaxation, 0.27 eV is the correction for the cell's size, mostly for the ions' polarisation beyond it. The motion and its forces are only those within the cell. By the forces that set off that motion, the phonons' mean energy is 55 meV, and so the Huang–Rhys factor is 18. That makes the band 0.55 eV wide at half its height in the cold, and 0.61 eV at 300 K. The two states' parabolas cross 1.4 eV up, which is the classical barrier to capture without light. Any error in HSE06's gap passes into these energies. This capture is at the level (0/−1), 1.06 eV above the valence-band top and 3.28 eV below the conduction-band bottom. That isn't among the levels above, since the state at a charge of 0 misses being stable by 0.34 eV where it comes nearest. In that state, with one unpaired electron and 69% of the atoms' spin on one O, it has 6 O at 2.14 to 2.26 Å, where La had 7 O at 2.35 to 2.55 Å (of which 1 O is now 3.15 Å away), and lies 0.4 Å off the site.", "Places off the site weren't searched at a charge of −1, and so small an ion may lie lower at one. This Mg has no valence electron left to give once the defect's charge is −1, so at +1 the further holes are on the host's atoms, some of which may have formed a new bond. Only the nearest neighbours are listed, so longer bonds may be left out.", "The remaining notes are on the crystal's structure and ground state.", "The crystal lies 7 meV per atom above another structure of this formula, one from the Materials Project in space group P2_12_12_1."]}, "run_times": {"this_property": ["Our DFT code, r²SCAN single point (54 atoms, 12 k-points): 43 s on 4 vCPUs (AMD EPYC).", "Our DFT code, HSE06 single point with band energies (54 atoms, 8 k-points, bands at 2 k-points): 6.3 min on 32 vCPUs (AMD EPYC).", "Our DFT code, r²SCAN single point with band energies (54 atoms, 30 k-points, bands at 4 k-points): 30 s on 16 vCPUs (AMD EPYC).", "Our DFT code, r²SCAN DFPT Γ-point phonons, permittivity and Born charges with their ground state (54 atoms, 12 k-points, further k-points of its own for the field's response): 8.0 min on 16 vCPUs (AMD EPYC).", "pydefect, finite-size charge corrections, 17 runs: 2 to 4 s each on 4 vCPUs (AMD EPYC), summing to 37 s.", "Its runs, timed or not, include those on the perfect crystal, and any on an element, but not those behind its hull of competing phases."]}}